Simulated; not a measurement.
{"formula": "Ni2RhGe", "space_group": "P4/mmm", "property": "magnetic ground state among collinear orders", "method": {"name": "r²SCAN", "program": "dft", "known_error": "On metals of V to Ni other than oxides and halides in our tests, it told rightly whether a magnet has a net moment or is an antiferromagnet in 82 of 96, made strong magnets' net moments 14% too large on average, and gave moments to 13 of 22 that have no magnetic order. Its competing phases and elements may have used any of our builds. Put on one zero, their energies agreed within 0.13 meV per atom in nine of ten, but about one magnetic run in fifty ended in another state."}, "notes": ["The moments are spins alone, and a site's is that within a sphere whose radius is about 0.4 of its atom's shortest bond.", "Moments that are too large can reverse the polarisation's sign, as they do in iron.", "In our tests r²SCAN made most magnetic metals' net moments too large, a few by over half. A weak moment can be several times too large, and even a large one may not be real."], "caution": "Some of these results are doubtful; see the notes after them.", "values": {"magnetic_order": "ferromagnetic", "kind_of_order_is_decided_in_this_method": true, "net_moment_μB_per_formula_unit": 0.96, "magnetisation_T": 0.23, "site_moments_μB": {"Ni": 0.48, "Rh": 0.16}, "spin_polarisation_at_fermi_level_percent": -27, "list_of_orders": [{"order": "parallel spins", "energy_meV_per_magnetic_atom": 0}, {"order": "spins opposed in 1/4 of the Ni–Ni pairs at 2.54 Å, half at 3.60 Å and half at 3.74 Å (0.3 μB on Ni and 0.1 μB on Rh)", "energy_meV_per_magnetic_atom": 28}, {"order": "spins opposed in none of the Ni–Ni pairs at 2.54 Å, none at 3.60 Å and all at 3.74 Å (0.3 μB on Ni and no moment on Rh)", "energy_meV_per_magnetic_atom": 29}, {"order": "spins opposed in half of the Ni–Ni pairs at 2.54 Å, all at 3.60 Å and none at 3.74 Å (0.2 μB on Ni and no moment on Rh)", "energy_meV_per_magnetic_atom": 32}]}, "structure": {"cell": {"a": 3.6, "c": 3.739}, "sites": [["Ni", "2e", 0, 0.5, 0.5], ["Rh", "1a", 0, 0, 0], ["Ge", "1c", 0.5, 0.5, 0]], "relaxed_in": "r²SCAN", "starting_structure": "a calculated one from the Alexandria database"}, "ground_state": {"method": "r²SCAN", "program": "dft", "energy_above_hull_meV_per_atom": 65}, "notes_on_the_results": {"notes": ["By their coarse meshes of k-points, the list's energies can be several meV off.", "The polarisation is averaged over about 0.1 eV, and is negative since it favours the minority spin.", "This is the lowest state found from 11 collinear starts. The list's distances and energies, per Ni, are from rougher runs with fewer k-points, on the structure relaxed from parallel spins. With the two compared states relaxed and with the full k-points, the best other state (spins opposed in none of the pairs at 2.54 Å, none at 3.60 Å and all at 3.74 Å) lies 29 meV per Ni higher. The list leaves out further states, from +33 up."]}}